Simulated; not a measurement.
{"series": "A molecule breaks one of a surface atom's bonds (the etchant: COF₂; the proton's relay: none; the surface: α-cristobalite SiO₂(101) with 4.9 F per nm²; the site: 1; the atom's end groups at first: F; the kind of bond: one to the solid; the earlier steps' gas: HF)", "what_changes": "the number of earlier steps on that atom", "about": "These values are gathered from the members' own records, and the series may have further members that aren't given here. A pair of members is compared in the methods that have both. The methods disagree on it if two put it in opposite orders, each by more than any stated margin, and it's otherwise too close to tell if one is within that margin. Signs are counted likewise. A percentage is null where the mean size is within the margin. Agreement between methods doesn't show that they're right.", "quantities": [{"quantity": "the barrier from the lowest earlier minimum on the surface to the saddle, in eV", "methods_and_checks": ["Plane-wave PAW DFT on slabs in VASP 6.6.1, with no zero-point terms. A learned potential proposed the structures, r²SCAN+rVV10 converged them, and any other method is a single point on those. Where 17 saddles from the same search were set against experiments, mostly for small molecules on silicon and metals, r²SCAN+rVV10's energy from the gas was off by 0.38 eV on average (70% of their mean size), and too low in 16. Against seven measured activation energies of eliminations from silanes, halodisilanes and germanes in the gas, r²SCAN+rVV10 with zero-point terms was off by 0.18 eV on average (8%), and missed our mark on the changes between like reactions (0.28 eV off, or about 100% of their mean size). On those molecules ωB97M-V (7%) and CCSD(T) (5%) met our marks. The highest step of one atom's removal didn't predict the measured activation energies of eight whole etches of Si and SiO₂, and missed our mark. Three of those, all by halogens or their atoms, had a stage for which no path to a stable product was found, and the other five were off by 0.8 eV on average (about 80%). These checks, and any counts of repeated searches, are from calculations in our DFT code, another code. The quickest 26 of 28 steps that were searched afresh in both codes had the same sort of outcome, though in one a search found only a part of the path. Their r²SCAN+rVV10 barriers and other energies differed by a mean 0.018 eV (under 2%), and by at most 0.05 eV but for two reaction energies (0.13 and 0.28 eV), whose searches probably found different products. The other 2 weren't compared. RPBE has no dispersion term, so can put a state that dispersion binds, as it does a large adsorbed molecule, far too high. The methods' agreement is therefore also counted without it. A value “on a cluster” is a hybrid's on the slab, corrected to the named method on a cluster that is cut from it, and so isn't independent of that hybrid's."], "members": [{"member": "0, (*O)₃SiF, bond to *O (a back bond)", "r²SCAN+rVV10": 1.88, "CCSD(T) on a cluster": 2.22, "HSE06-D3(BJ)": 2.15, "rev-vdW-DF2": 1.79, "RPBE": 2.22, "ωB97M-V on a cluster": 2.09}, {"member": "1, (*O)₂SiF₂, bond to *O (a back bond)", "r²SCAN+rVV10": 1.79, "CCSD(T) on a cluster": 2.17, "HSE06-D3(BJ)": 2.1, "rev-vdW-DF2": 1.73, "RPBE": 2.24, "ωB97M-V on a cluster": 2.05}, {"member": "2, (*O)SiF₃, bond to *O (a back bond)", "r²SCAN+rVV10": 1.98, "CCSD(T) on a cluster": 2.33, "HSE06-D3(BJ)": 2.21, "rev-vdW-DF2": 2.08, "RPBE": 2.8, "ωB97M-V on a cluster": 2.19}], "agreement": {"margin": 0.03, "all methods but CCSD(T) on a cluster and RPBE and ωB97M-V on a cluster": {"on_each_member's_sign": {"agree": 3, "disagree": 0}, "on_each_pair's_order": {"agree": 3, "disagree": 0}}, "all methods": {"on_each_member's_sign": {"agree": 3, "disagree": 0}, "on_each_pair's_order": {"agree": 2, "disagree": 0, "too_close_to_tell": 1}}, "HSE06-D3(BJ) against r²SCAN+rVV10": {"on_each_member's_sign": {"agree": 3, "disagree": 0}, "on_each_pair's_order": {"agree": 3, "disagree": 0}, "mean_difference": 0.27, "mean_absolute_difference_as_percent_of_the_mean_size": 14.3, "mean_absolute_difference_in_changes_between_members_as_percent_of_their_mean_size": 42.1}, "rev-vdW-DF2 against r²SCAN+rVV10": {"on_each_member's_sign": {"agree": 3, "disagree": 0}, "on_each_pair's_order": {"agree": 3, "disagree": 0}, "mean_difference": -0.0167, "mean_absolute_difference_as_percent_of_the_mean_size": 4.4, "mean_absolute_difference_in_changes_between_members_as_percent_of_their_mean_size": 100.0}, "CCSD(T) on a cluster against r²SCAN+rVV10": {"on_each_member's_sign": {"agree": 3, "disagree": 0}, "on_each_pair's_order": {"agree": 3, "disagree": 0}, "mean_difference": 0.357, "mean_absolute_difference_as_percent_of_the_mean_size": 18.9, "mean_absolute_difference_in_changes_between_members_as_percent_of_their_mean_size": 21.1}, "RPBE against r²SCAN+rVV10": {"on_each_member's_sign": {"agree": 3, "disagree": 0}, "on_each_pair's_order": {"agree": 2, "disagree": 0, "too_close_to_tell": 1}, "mean_difference": 0.537, "mean_absolute_difference_as_percent_of_the_mean_size": 28.5, "mean_absolute_difference_in_changes_between_members_as_percent_of_their_mean_size": 252.6}, "ωB97M-V on a cluster against r²SCAN+rVV10": {"on_each_member's_sign": {"agree": 3, "disagree": 0}, "on_each_pair's_order": {"agree": 3, "disagree": 0}, "mean_difference": 0.227, "mean_absolute_difference_as_percent_of_the_mean_size": 12.0, "mean_absolute_difference_in_changes_between_members_as_percent_of_their_mean_size": 26.3}}}, {"quantity": "the largest rise on the whole way from the reactants to the products, any desorption included, in eV", "methods_and_checks": ["Plane-wave PAW DFT on slabs in VASP 6.6.1, with no zero-point terms. A learned potential proposed the structures, r²SCAN+rVV10 converged them, and any other method is a single point on those. Where 17 saddles from the same search were set against experiments, mostly for small molecules on silicon and metals, r²SCAN+rVV10's energy from the gas was off by 0.38 eV on average (70% of their mean size), and too low in 16. Against seven measured activation energies of eliminations from silanes, halodisilanes and germanes in the gas, r²SCAN+rVV10 with zero-point terms was off by 0.18 eV on average (8%), and missed our mark on the changes between like reactions (0.28 eV off, or about 100% of their mean size). On those molecules ωB97M-V (7%) and CCSD(T) (5%) met our marks. The highest step of one atom's removal didn't predict the measured activation energies of eight whole etches of Si and SiO₂, and missed our mark. Three of those, all by halogens or their atoms, had a stage for which no path to a stable product was found, and the other five were off by 0.8 eV on average (about 80%). These checks, and any counts of repeated searches, are from calculations in our DFT code, another code. The quickest 26 of 28 steps that were searched afresh in both codes had the same sort of outcome, though in one a search found only a part of the path. Their r²SCAN+rVV10 barriers and other energies differed by a mean 0.018 eV (under 2%), and by at most 0.05 eV but for two reaction energies (0.13 and 0.28 eV), whose searches probably found different products. The other 2 weren't compared. RPBE has no dispersion term, so can put a state that dispersion binds, as it does a large adsorbed molecule, far too high. The methods' agreement is therefore also counted without it. A value “on a cluster” is a hybrid's on the slab, corrected to the named method on a cluster that is cut from it, and so isn't independent of that hybrid's."], "members": [{"member": "0, (*O)₃SiF, bond to *O (a back bond)", "r²SCAN+rVV10": 1.88, "CCSD(T) on a cluster": 2.22, "HSE06-D3(BJ)": 2.15, "rev-vdW-DF2": 1.79, "RPBE": 2.35, "ωB97M-V on a cluster": 2.09}, {"member": "1, (*O)₂SiF₂, bond to *O (a back bond)", "r²SCAN+rVV10": 1.79, "CCSD(T) on a cluster": 2.17, "HSE06-D3(BJ)": 2.1, "rev-vdW-DF2": 1.73, "RPBE": 2.45, "ωB97M-V on a cluster": 2.05}, {"member": "2, (*O)SiF₃, bond to *O (a back bond)", "r²SCAN+rVV10": 1.98, "CCSD(T) on a cluster": 2.33, "HSE06-D3(BJ)": 2.21, "rev-vdW-DF2": 2.08, "RPBE": 2.8, "ωB97M-V on a cluster": 2.19}], "agreement": {"margin": 0.03, "all methods but CCSD(T) on a cluster and RPBE and ωB97M-V on a cluster": {"on_each_member's_sign": {"agree": 3, "disagree": 0}, "on_each_pair's_order": {"agree": 3, "disagree": 0}}, "all methods": {"on_each_member's_sign": {"agree": 3, "disagree": 0}, "on_each_pair's_order": {"agree": 2, "disagree": 1}}, "HSE06-D3(BJ) against r²SCAN+rVV10": {"on_each_member's_sign": {"agree": 3, "disagree": 0}, "on_each_pair's_order": {"agree": 3, "disagree": 0}, "mean_difference": 0.27, "mean_absolute_difference_as_percent_of_the_mean_size": 14.3, "mean_absolute_difference_in_changes_between_members_as_percent_of_their_mean_size": 42.1}, "rev-vdW-DF2 against r²SCAN+rVV10": {"on_each_member's_sign": {"agree": 3, "disagree": 0}, "on_each_pair's_order": {"agree": 3, "disagree": 0}, "mean_difference": -0.0167, "mean_absolute_difference_as_percent_of_the_mean_size": 4.4, "mean_absolute_difference_in_changes_between_members_as_percent_of_their_mean_size": 100.0}, "CCSD(T) on a cluster against r²SCAN+rVV10": {"on_each_member's_sign": {"agree": 3, "disagree": 0}, "on_each_pair's_order": {"agree": 3, "disagree": 0}, "mean_difference": 0.357, "mean_absolute_difference_as_percent_of_the_mean_size": 18.9, "mean_absolute_difference_in_changes_between_members_as_percent_of_their_mean_size": 21.1}, "RPBE against r²SCAN+rVV10": {"on_each_member's_sign": {"agree": 3, "disagree": 0}, "on_each_pair's_order": {"agree": 2, "disagree": 1}, "mean_difference": 0.65, "mean_absolute_difference_as_percent_of_the_mean_size": 34.5, "mean_absolute_difference_in_changes_between_members_as_percent_of_their_mean_size": 184.2}, "ωB97M-V on a cluster against r²SCAN+rVV10": {"on_each_member's_sign": {"agree": 3, "disagree": 0}, "on_each_pair's_order": {"agree": 3, "disagree": 0}, "mean_difference": 0.227, "mean_absolute_difference_as_percent_of_the_mean_size": 12.0, "mean_absolute_difference_in_changes_between_members_as_percent_of_their_mean_size": 26.3}}}, {"quantity": "the saddle's energy from the gas, in eV", "methods_and_checks": ["Plane-wave PAW DFT on slabs in VASP 6.6.1, with no zero-point terms. A learned potential proposed the structures, r²SCAN+rVV10 converged them, and any other method is a single point on those. Where 17 saddles from the same search were set against experiments, mostly for small molecules on silicon and metals, r²SCAN+rVV10's energy from the gas was off by 0.38 eV on average (70% of their mean size), and too low in 16. Against seven measured activation energies of eliminations from silanes, halodisilanes and germanes in the gas, r²SCAN+rVV10 with zero-point terms was off by 0.18 eV on average (8%), and missed our mark on the changes between like reactions (0.28 eV off, or about 100% of their mean size). On those molecules ωB97M-V (7%) and CCSD(T) (5%) met our marks. The highest step of one atom's removal didn't predict the measured activation energies of eight whole etches of Si and SiO₂, and missed our mark. Three of those, all by halogens or their atoms, had a stage for which no path to a stable product was found, and the other five were off by 0.8 eV on average (about 80%). These checks, and any counts of repeated searches, are from calculations in our DFT code, another code. The quickest 26 of 28 steps that were searched afresh in both codes had the same sort of outcome, though in one a search found only a part of the path. Their r²SCAN+rVV10 barriers and other energies differed by a mean 0.018 eV (under 2%), and by at most 0.05 eV but for two reaction energies (0.13 and 0.28 eV), whose searches probably found different products. The other 2 weren't compared. RPBE has no dispersion term, so can put a state that dispersion binds, as it does a large adsorbed molecule, far too high. The methods' agreement is therefore also counted without it. A value “on a cluster” is a hybrid's on the slab, corrected to the named method on a cluster that is cut from it, and so isn't independent of that hybrid's."], "members": [{"member": "0, (*O)₃SiF, bond to *O (a back bond)", "r²SCAN+rVV10": 1.56, "CCSD(T) on a cluster": 1.97, "HSE06-D3(BJ)": 1.9, "rev-vdW-DF2": 1.55, "RPBE": 2.35, "ωB97M-V on a cluster": 1.85}, {"member": "1, (*O)₂SiF₂, bond to *O (a back bond)", "r²SCAN+rVV10": 1.49, "CCSD(T) on a cluster": 1.95, "HSE06-D3(BJ)": 1.89, "rev-vdW-DF2": 1.51, "RPBE": 2.45, "ωB97M-V on a cluster": 1.83}, {"member": "2, (*O)SiF₃, bond to *O (a back bond)", "r²SCAN+rVV10": 1.55, "CCSD(T) on a cluster": 1.96, "HSE06-D3(BJ)": 1.84, "rev-vdW-DF2": 1.72, "RPBE": 2.81, "ωB97M-V on a cluster": 1.82}], "agreement": {"margin": 0.03, "all methods but CCSD(T) on a cluster and RPBE and ωB97M-V on a cluster": {"on_each_member's_sign": {"agree": 3, "disagree": 0}, "on_each_pair's_order": {"agree": 0, "disagree": 2, "too_close_to_tell": 1}}, "all methods": {"on_each_member's_sign": {"agree": 3, "disagree": 0}, "on_each_pair's_order": {"agree": 0, "disagree": 3}}, "HSE06-D3(BJ) against r²SCAN+rVV10": {"on_each_member's_sign": {"agree": 3, "disagree": 0}, "on_each_pair's_order": {"agree": 0, "disagree": 1, "too_close_to_tell": 2}, "mean_difference": 0.343, "mean_absolute_difference_as_percent_of_the_mean_size": 22.4, "mean_absolute_difference_in_changes_between_members_as_percent_of_their_mean_size": 157.1}, "rev-vdW-DF2 against r²SCAN+rVV10": {"on_each_member's_sign": {"agree": 3, "disagree": 0}, "on_each_pair's_order": {"agree": 2, "disagree": 0, "too_close_to_tell": 1}, "mean_difference": 0.06, "mean_absolute_difference_as_percent_of_the_mean_size": 4.3, "mean_absolute_difference_in_changes_between_members_as_percent_of_their_mean_size": 257.1}, "CCSD(T) on a cluster against r²SCAN+rVV10": {"on_each_member's_sign": {"agree": 3, "disagree": 0}, "on_each_pair's_order": {"agree": 0, "disagree": 0, "too_close_to_tell": 3}, "mean_difference": 0.427, "mean_absolute_difference_as_percent_of_the_mean_size": 27.8, "mean_absolute_difference_in_changes_between_members_as_percent_of_their_mean_size": 71.4}, "RPBE against r²SCAN+rVV10": {"on_each_member's_sign": {"agree": 3, "disagree": 0}, "on_each_pair's_order": {"agree": 1, "disagree": 1, "too_close_to_tell": 1}, "mean_difference": 1.0, "mean_absolute_difference_as_percent_of_the_mean_size": 65.4, "mean_absolute_difference_in_changes_between_members_as_percent_of_their_mean_size": 671.4}, "ωB97M-V on a cluster against r²SCAN+rVV10": {"on_each_member's_sign": {"agree": 3, "disagree": 0}, "on_each_pair's_order": {"agree": 0, "disagree": 0, "too_close_to_tell": 3}, "mean_difference": 0.3, "mean_absolute_difference_as_percent_of_the_mean_size": 19.6, "mean_absolute_difference_in_changes_between_members_as_percent_of_their_mean_size": 100.0}}}, {"quantity": "the adsorption energy, in eV", "methods_and_checks": ["Plane-wave PAW DFT on slabs in VASP 6.6.1, with no zero-point terms. A learned potential proposed the structures, r²SCAN+rVV10 converged them, and any other method is a single point on those. Where 17 saddles from the same search were set against experiments, mostly for small molecules on silicon and metals, r²SCAN+rVV10's energy from the gas was off by 0.38 eV on average (70% of their mean size), and too low in 16. Against seven measured activation energies of eliminations from silanes, halodisilanes and germanes in the gas, r²SCAN+rVV10 with zero-point terms was off by 0.18 eV on average (8%), and missed our mark on the changes between like reactions (0.28 eV off, or about 100% of their mean size). On those molecules ωB97M-V (7%) and CCSD(T) (5%) met our marks. The highest step of one atom's removal didn't predict the measured activation energies of eight whole etches of Si and SiO₂, and missed our mark. Three of those, all by halogens or their atoms, had a stage for which no path to a stable product was found, and the other five were off by 0.8 eV on average (about 80%). These checks, and any counts of repeated searches, are from calculations in our DFT code, another code. The quickest 26 of 28 steps that were searched afresh in both codes had the same sort of outcome, though in one a search found only a part of the path. Their r²SCAN+rVV10 barriers and other energies differed by a mean 0.018 eV (under 2%), and by at most 0.05 eV but for two reaction energies (0.13 and 0.28 eV), whose searches probably found different products. The other 2 weren't compared. RPBE has no dispersion term, so can put a state that dispersion binds, as it does a large adsorbed molecule, far too high. The methods' agreement is therefore also counted without it. A value “on a cluster” is a hybrid's on the slab, corrected to the named method on a cluster that is cut from it, and so isn't independent of that hybrid's."], "members": [{"member": "0, (*O)₃SiF, bond to *O (a back bond)", "r²SCAN+rVV10": -0.32, "CCSD(T) on a cluster": -0.24, "HSE06-D3(BJ)": -0.24, "rev-vdW-DF2": -0.24, "RPBE": 0.12, "ωB97M-V on a cluster": -0.25}, {"member": "1, (*O)₂SiF₂, bond to *O (a back bond)", "r²SCAN+rVV10": -0.3, "CCSD(T) on a cluster": -0.22, "HSE06-D3(BJ)": -0.21, "rev-vdW-DF2": -0.22, "RPBE": 0.21, "ωB97M-V on a cluster": -0.22}, {"member": "2, (*O)SiF₃, bond to *O (a back bond)", "r²SCAN+rVV10": -0.43, "CCSD(T) on a cluster": -0.37, "HSE06-D3(BJ)": -0.37, "rev-vdW-DF2": -0.36, "RPBE": 0.01, "ωB97M-V on a cluster": -0.37}], "agreement": {"margin": 0.03, "all methods but CCSD(T) on a cluster and RPBE and ωB97M-V on a cluster": {"on_each_member's_sign": {"agree": 3, "disagree": 0}, "on_each_pair's_order": {"agree": 2, "disagree": 0, "too_close_to_tell": 1}}, "all methods": {"on_each_member's_sign": {"agree": 0, "disagree": 2, "too_close_to_tell": 1}, "on_each_pair's_order": {"agree": 2, "disagree": 0, "too_close_to_tell": 1}}, "HSE06-D3(BJ) against r²SCAN+rVV10": {"on_each_member's_sign": {"agree": 3, "disagree": 0}, "on_each_pair's_order": {"agree": 2, "disagree": 0, "too_close_to_tell": 1}, "mean_difference": 0.0767, "mean_absolute_difference_as_percent_of_the_mean_size": 21.9, "mean_absolute_difference_in_changes_between_members_as_percent_of_their_mean_size": 23.1}, "rev-vdW-DF2 against r²SCAN+rVV10": {"on_each_member's_sign": {"agree": 3, "disagree": 0}, "on_each_pair's_order": {"agree": 2, "disagree": 0, "too_close_to_tell": 1}, "mean_difference": 0.0767, "mean_absolute_difference_as_percent_of_the_mean_size": 21.9, "mean_absolute_difference_in_changes_between_members_as_percent_of_their_mean_size": 7.7}, "CCSD(T) on a cluster against r²SCAN+rVV10": {"on_each_member's_sign": {"agree": 3, "disagree": 0}, "on_each_pair's_order": {"agree": 2, "disagree": 0, "too_close_to_tell": 1}, "mean_difference": 0.0733, "mean_absolute_difference_as_percent_of_the_mean_size": 21.0, "mean_absolute_difference_in_changes_between_members_as_percent_of_their_mean_size": 15.4}, "RPBE against r²SCAN+rVV10": {"on_each_member's_sign": {"agree": 0, "disagree": 2, "too_close_to_tell": 1}, "on_each_pair's_order": {"agree": 2, "disagree": 0, "too_close_to_tell": 1}, "mean_difference": 0.463, "mean_absolute_difference_as_percent_of_the_mean_size": 132.4, "mean_absolute_difference_in_changes_between_members_as_percent_of_their_mean_size": 53.8}, "ωB97M-V on a cluster against r²SCAN+rVV10": {"on_each_member's_sign": {"agree": 3, "disagree": 0}, "on_each_pair's_order": {"agree": 2, "disagree": 0, "too_close_to_tell": 1}, "mean_difference": 0.07, "mean_absolute_difference_as_percent_of_the_mean_size": 20.0, "mean_absolute_difference_in_changes_between_members_as_percent_of_their_mean_size": 15.4}}}, {"quantity": "the reaction energy, in eV", "methods_and_checks": ["Plane-wave PAW DFT on slabs in VASP 6.6.1, with no zero-point terms. A learned potential proposed the structures, r²SCAN+rVV10 converged them, and any other method is a single point on those. Where 17 saddles from the same search were set against experiments, mostly for small molecules on silicon and metals, r²SCAN+rVV10's energy from the gas was off by 0.38 eV on average (70% of their mean size), and too low in 16. Against seven measured activation energies of eliminations from silanes, halodisilanes and germanes in the gas, r²SCAN+rVV10 with zero-point terms was off by 0.18 eV on average (8%), and missed our mark on the changes between like reactions (0.28 eV off, or about 100% of their mean size). On those molecules ωB97M-V (7%) and CCSD(T) (5%) met our marks. The highest step of one atom's removal didn't predict the measured activation energies of eight whole etches of Si and SiO₂, and missed our mark. Three of those, all by halogens or their atoms, had a stage for which no path to a stable product was found, and the other five were off by 0.8 eV on average (about 80%). These checks, and any counts of repeated searches, are from calculations in our DFT code, another code. The quickest 26 of 28 steps that were searched afresh in both codes had the same sort of outcome, though in one a search found only a part of the path. Their r²SCAN+rVV10 barriers and other energies differed by a mean 0.018 eV (under 2%), and by at most 0.05 eV but for two reaction energies (0.13 and 0.28 eV), whose searches probably found different products. The other 2 weren't compared. RPBE has no dispersion term, so can put a state that dispersion binds, as it does a large adsorbed molecule, far too high. The methods' agreement is therefore also counted without it. A value “on a cluster” is a hybrid's on the slab, corrected to the named method on a cluster that is cut from it, and so isn't independent of that hybrid's."], "members": [{"member": "0, (*O)₃SiF, bond to *O (a back bond)", "note": "It's to the lowest product found. The path's own is +0.15 eV in r²SCAN+rVV10.", "r²SCAN+rVV10": 0.1, "HSE06-D3(BJ)": 0.31, "rev-vdW-DF2": 0.28, "RPBE": 1.06}, {"member": "1, (*O)₂SiF₂, bond to *O (a back bond)", "note": "It's to the lowest product found, which is at another bond or site than the path. The path's own is -0.30 eV in r²SCAN+rVV10.", "r²SCAN+rVV10": -0.51, "HSE06-D3(BJ)": -0.28, "rev-vdW-DF2": -0.38, "RPBE": 0.31}, {"member": "2, (*O)SiF₃, bond to *O (a back bond)", "note": "It's to the lowest product found. The path's own is -0.08 eV in r²SCAN+rVV10.", "r²SCAN+rVV10": -0.26, "HSE06-D3(BJ)": -0.16, "rev-vdW-DF2": -0.28, "RPBE": -0.28}], "agreement": {"margin": 0.03, "all methods but RPBE": {"on_each_member's_sign": {"agree": 3, "disagree": 0}, "on_each_pair's_order": {"agree": 3, "disagree": 0}}, "all methods": {"on_each_member's_sign": {"agree": 2, "disagree": 1}, "on_each_pair's_order": {"agree": 2, "disagree": 1}}, "HSE06-D3(BJ) against r²SCAN+rVV10": {"on_each_member's_sign": {"agree": 3, "disagree": 0}, "on_each_pair's_order": {"agree": 3, "disagree": 0}, "mean_difference": 0.18, "mean_absolute_difference_as_percent_of_the_mean_size": 62.1, "mean_absolute_difference_in_changes_between_members_as_percent_of_their_mean_size": 21.3}, "rev-vdW-DF2 against r²SCAN+rVV10": {"on_each_member's_sign": {"agree": 3, "disagree": 0}, "on_each_pair's_order": {"agree": 3, "disagree": 0}, "mean_difference": 0.0967, "mean_absolute_difference_as_percent_of_the_mean_size": 37.9, "mean_absolute_difference_in_changes_between_members_as_percent_of_their_mean_size": 32.8}, "RPBE against r²SCAN+rVV10": {"on_each_member's_sign": {"agree": 2, "disagree": 1}, "on_each_pair's_order": {"agree": 2, "disagree": 1}, "mean_difference": 0.587, "mean_absolute_difference_as_percent_of_the_mean_size": 206.9, "mean_absolute_difference_in_changes_between_members_as_percent_of_their_mean_size": 160.7}}}]}